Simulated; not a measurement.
{"formula": "K2LiCuH4", "space_group": "Fddd", "property": "relaxed structure and formation energy", "method": {"name": "r²SCAN", "program": "dft", "known_error": "On compounds other than oxides and halides in our tests, it missed measured formation enthalpies by 0.06 eV per atom and volumes by 1.6% on average. Its competing phases and elements may have used any of our builds. Put on one zero, their energies agreed within 0.13 meV per atom in nine of ten, but about one magnetic run in fifty ended in another state."}, "notes": ["A learned potential took the relaxation's first steps, and DFT finished it. No distortion of lower symmetry was looked for, except any that an order of spins or orbitals brings, so the crystal may be unstable against one.", "The hull is built from a list of measured and predicted phases of these elements, in the same method. Most of those were relaxed by a learned potential and then loosely by DFT, which in a few left the potential's cell as it was.", "In our tests the cohesive energies of 22 transition metals missed by 0.4 eV per atom on average, and a compound carries its elements' errors in proportion.", "The formation energy leaves out zero-point energy, which matters with so much hydrogen.", "The formation energy is relative to bcc K, bcc Li, fcc Cu and H₂ molecules.", "Our list of phases has no other structure of this formula, so none was compared.", "The gap in r²SCAN is typically 20 to 30% too narrow, by our tests."], "structure": {"origin_choice": 2, "cell": {"a": 4.635, "b": 10.994, "c": 20.006}, "sites": [["K", "16g", 0.125, 0.125, 0.2986], ["Li", "8a", 0.125, 0.125, 0.125], ["Cu", "8b", 0.125, 0.125, 0.625], ["H", "32h", 0.0949, 0.2885, 0.8307]], "relaxed_in": "r²SCAN", "before_relaxation": {"source": "a calculated one from the Alexandria database", "space_group": "Fddd", "origin_choice": 2, "cell": {"a": 4.681, "b": 11.128, "c": 20.128}, "sites": [["K", "16g", 0.125, 0.125, 0.2991], ["Li", "8a", 0.125, 0.125, 0.125], ["Cu", "8b", 0.125, 0.125, 0.625], ["H", "32h", 0.0971, 0.2886, 0.8308]]}}, "values": {"formation_energy_eV_per_atom": -0.273, "energy_above_hull_meV_per_atom": 16, "cohesive_energy_eV_per_atom": 2.34, "band_gap_eV": 2.42, "gap_is_direct": true, "least_direct_gap_eV": 2.42, "density_g_per_cm3": 1.99, "volume_Å3_per_atom": 15.93, "magnetic_order": "none", "dimensions_of_bonding": 3, "is_polar": false, "nearest_neighbours_Å": {"Cu–H": 1.65, "Li–H": 1.84, "K–H": 2.9}, "neighbours": {"K": "8 H at 2.90 to 3.11 Å", "Li": "4 H at 1.84 Å [LiH₄ tetrahedron, angles 90 to 122°]", "Cu": "4 H at 1.65 Å [CuH₄ tetrahedron, angles 104 to 115°]", "H": "1 Cu at 1.65 Å, 1 Li at 1.84 Å and 4 K at 2.90 to 3.11 Å"}, "shortest_distances_of_other_pairs_Å": {"Li–Cu": 2.32, "K–Li": 3.35, "K–Cu": 3.35, "K–K": 3.56}, "lowest_mixture_of_other_formulas": [{"formula": "KCuH2", "space_group": "C2/m", "share_of_atoms": 0.5, "formation_energy_eV_per_atom": -0.199, "structure_is_by_analogy": true}, {"formula": "KH", "space_group": "Fm-3m", "share_of_atoms": 0.25, "formation_energy_eV_per_atom": -0.292, "structure_is_from": "the Materials Project"}, {"formula": "LiH", "space_group": "Fm-3m", "share_of_atoms": 0.25, "formation_energy_eV_per_atom": -0.468, "structure_is_from": "the Materials Project"}], "energy_above_that_mixture_meV_per_atom": 16}, "notes_on_the_results": {"notes": ["Through its 4 H, Li shares edges with 2 Cu. Through its 4 H, Cu shares edges with 2 Li. That count leaves out K.", "No moments survive from a start with parallel spins.", "The band gap is direct, at a point near k = (0.49, 0, 0). Here k is in the reciprocal axes of the conventional cell."]}, "run_times": {"relaxation_and_ground_state": ["The learned potential PET-MAD, first guess at the structure, which DFT may not use (16 atoms): 12 s on 4 vCPUs (AMD EPYC).", "r²SCAN single point, 2 runs (16 atoms): 17 s (48 k-points, spin-polarised) and 22 s (160 k-points) on 4 vCPUs (Intel Xeon).", "r²SCAN relaxation (16 atoms, 48 k-points, 6 steps): 23 s on 4 vCPUs (Intel Xeon).", "r²SCAN single point with band energies (16 atoms, 48 k-points, bands at 72 k-points): 8 s on 16 vCPUs (Intel Xeon).", "r²SCAN single point with band energies (16 atoms, 48 k-points, bands at 17 k-points): 11 s on 4 vCPUs (Intel Xeon).", "Together these used 7.8 vCPU-minutes."]}}